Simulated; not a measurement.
{"formula": "KLiMn2Si4O12", "space_group": "C2/m", "property": "magnetic ordering temperature, exchange couplings and magnons", "method": {"name": "r²SCAN+U (U = 1.7 eV on Mn) fit to collinear orders' energies, with a classical Monte Carlo", "program": "The DFT code and UppASD 6.0.2", "known_error": "On oxides and fluorides with a U it was mostly too low, and came within a quarter of the measured ordering temperature for 7 of 9 in our first test but only 1 of 11 in a second, where it gave 0.1 to 2 times the measured one, and it was far too high for a ferromagnetic iodide."}, "notes": ["The couplings are from the energies of collinear orders, with the relaxed crystal held. 15 runs were made, in cells of up to 40 atoms. The k-meshes have 20 to 45 points.", "The Curie–Weiss temperature is much rougher than an ordering temperature, and can have the wrong sign where couplings compete.", "A coupling's neighbours are the number of such pairs that an atom of its first site has, on average.", "With the same couplings, quantum spins S would have mean-field and Curie–Weiss temperatures (S + 1)/S times as large as these classical ones.", "With a U the couplings and magnons may still be too strong. Classical spins order too low, which can hide that in the temperature.", "The remaining notes are on the crystal's structure and ground state.", "In our tests on oxides, the gap in r²SCAN with a U missed measured ones by 0.5 eV on average, and was about as often too wide as too narrow.", "r²SCAN+U can choose the wrong magnetic order, or give one to a crystal that really has none."], "caution": "Some of these results are doubtful; see the notes after them.", "values": {"neel_temperature_K": 7.1, "mean_field_temperature_K": 240, "curie_weiss_temperature_K": -238, "model_keeps_the_order": true, "magnon_bandwidth_meV": 13, "fastest_magnon_speed_km_per_s": 4.6, "mean_spins_with_what_they_induce_μB": {"Mn": 4.0}, "chief_couplings": [{"pair": "Mn–Mn", "distance_Å": 2.73, "neighbours": 1, "spins": "opposed", "J_meV": -59.5}, {"pair": "Mn–Mn", "distance_Å": 3.17, "neighbours": 2, "spins": "opposed", "J_meV": -1.3}, {"pair": "Mn–Mn", "distance_Å": 5.19, "neighbours": 4, "spins": "parallel", "J_meV": 0.1}, {"pair": "Mn–Mn", "distance_Å": 5.3, "neighbours": 2, "spins": "parallel", "J_meV": -0.03}, {"pair": "Mn–Mn", "distance_Å": 5.96, "neighbours": 2, "spins": "opposed", "J_meV": 0.22}]}, "structure": {"cell": {"a": 5.296, "b": 8.93, "c": 10.081, "beta": 97.83}, "sites": [["K", "2a", 0, 0, 0], ["Li", "2d", 0, 0.5, 0.5], ["Mn", "4h", 0, 0.1528, 0.5], ["Si", "8j", 0.0621, 0.3296, 0.2268], ["O", "4i", 0.1098, 0, 0.3969], ["O", "4i", 0.4528, 0, 0.8318], ["O", "8j", 0.106, 0.3212, 0.386], ["O", "8j", 0.2043, 0.2495, 0.8395]], "relaxed_in": "r²SCAN+U (U = 1.7 eV on Mn)", "starting_structure": "a measured one from the Crystallography Open Database"}, "ground_state": {"method": "r²SCAN+U", "program": "dft", "energy_above_hull_meV_per_atom": 0, "magnetic_order": "antiferromagnetic"}, "notes_on_the_results": {"notes": ["They are fitted to E = −Σ J e·e over pairs of unit vectors, so a positive J favours parallel spins. There are 6 couplings, out to 10.1 Å, which take in those of longer bonds. Of the couplings, 1 is too small to tell from none, and taken as none. The fit has no separate term for one bond within that reach, at 6.20 Å, so its coupling is either missing or taken in by others. The fit misses the energies by 0.00 meV per spin, where those energies span 62 meV per spin.", "All of one atom's couplings add up to: Mn +62.1 meV. In such a sum each counts as positive where it favours this order. In the model, parallel spins lie 62 meV per spin above this order, with the structure held.", "In the model this order is stable against every small turn, so no spiral, canting or other order lies lower.", "In one direction its order has next to no stiffness, since its layers or chains are hardly coupled or since couplings cancel, and a lone layer or chain of such spins never quite orders. So the Monte Carlo's figure is only an estimate: the temperature at which the order spreads across the finite sample that was simulated, or across one of its layers. Whether and where the real crystal orders would depend on its anisotropy and on quantum fluctuations, which are left out.", "The magnons are from linear spin-wave theory without anisotropy. The long waves' speed in the slowest direction couldn't be settled."]}, "run_times": {"this_property": ["r²SCAN+U single point, 2 runs (20 atoms, 45 k-points, spin-polarised): 19 to 29 s each on 4 vCPUs (AMD EPYC).", "r²SCAN+U single point, 13 runs (40 atoms, spin-polarised): from 11 s to 19 s (both of those: 24 k-points) on 16 vCPUs (AMD EPYC), summing to 3.0 min.", "UppASD, classical Heisenberg Monte Carlo temperature scan with the model's ground state and spin waves, 2 runs (2 spins and 11 couplings per cell, supercells of some thousands of spins): 60 s to 11 min each on 16 vCPUs (AMD EPYC).", "Together these used 4.1 vCPU-hours."]}}